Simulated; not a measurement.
{"formula": "CaIn2O4", "space_group": "Pnma", "property": "band gap", "method": {"name": "HSE06, without phonons or spin–orbit coupling, but for the values that name the coupling", "program": "dft", "known_error": "In our tests on 31 oxides and halides of Zn, Cd, Ga, In, Ge, Sn or Sb, HSE06's gap was nearly always narrower than the measured one, by 0.55 eV on average."}, "structure": {"cell": {"a": 9.659, "b": 3.22, "c": 11.322}, "sites": [["Ca", "4c", 0.2446, 0.25, 0.1522], ["In", "4c", 0.0692, 0.25, 0.3867], ["In", "4c", 0.0837, 0.25, 0.8943], ["O", "4c", 0.0874, 0.25, 0.5747], ["O", "4c", 0.2935, 0.25, 0.8226], ["O", "4c", 0.3742, 0.25, 0.5267], ["O", "4c", 0.4738, 0.25, 0.2827]], "relaxed_in": "r²SCAN", "starting_structure": "a calculated one from the Open Quantum Materials Database"}, "values": {"band_gap_eV": 3.53, "gap_type": "direct", "valence_top_at": "Γ", "conduction_bottom_at": "Γ", "least_direct_gap_eV": 3.53, "band_gap_with_spin_orbit_eV": 3.53}, "measured": ["Measured: band gap 3.2 eV (powder, approximate, RuO2-loaded photocatalyst).", "Measured: band gap 3.88 eV (orthorhombic, powder, diffuse reflectance)."], "ground_state": {"method": "r²SCAN", "program": "dft", "energy_above_hull_meV_per_atom": 0, "band_gap_eV": 2.65, "magnetic_order": "none"}, "notes_on_the_results": {"notes": ["Spin–orbit coupling doesn't change the gap in r²SCAN on this structure, and so is taken not to change HSE06's."]}, "run_times": {"this_property": ["HSE06 single point with band energies (28 atoms, 24 k-points, bands at 6 k-points): 82 s on 16 vCPUs (AMD EPYC).", "r²SCAN+SOC single point with band energies (28 atoms, 24 k-points, with a search for the band edges over many further k-points): 44 s on 16 vCPUs (AMD EPYC).", "Together these used 34 vCPU-minutes.", "Of these, the runs added for a study of the band edges with spin–orbit coupling (methods run: r²SCAN+SOC) used 12 vCPU-minutes.", "A calculation may also rest on runs that weren't added for it."]}}